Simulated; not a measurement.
{"formula": "K3ScCr2S6", "space_group": "C2/m", "property": "magnetic ground state among collinear orders", "method": {"name": "r²SCAN", "program": "dft", "known_error": "On insulators without a U in our tests, it told rightly whether a magnet has a net moment or is an antiferromagnet in 124 of 135, missed measured ordered moments by 0.4 μB on average, and gave an order to 9 of 22 that really have none. Its competing phases and elements may have used any of our builds. Put on one zero, their energies agreed within 0.13 meV per atom in nine of ten, but about one magnetic run in fifty ended in another state."}, "notes": ["The moments are spins alone, and a site's is that within a sphere whose radius is about 0.4 of its atom's shortest bond.", "A label such as S1 counts that element's sites, in the structure's order."], "caution": "Some of these results are doubtful; see the notes after them.", "values": {"magnetic_order": "ferromagnetic", "kind_of_order_is_decided_in_this_method": false, "net_moment_μB_per_formula_unit": 6.0, "magnetisation_T": 0.27, "site_moments_μB": {"Cr": 2.83, "S1": -0.05, "S2": -0.05}, "list_of_orders": [{"order": "spins opposed in none of the Cr–Cr pairs at 3.70 Å and all at 7.49 Å", "energy_meV_per_magnetic_atom": -0.2}, {"order": "parallel spins", "energy_meV_per_magnetic_atom": 0}, {"order": "spins opposed in 1/3 of the Cr–Cr pairs at 3.70 Å and 3/4 at 7.49 Å", "energy_meV_per_magnetic_atom": 7.5}, {"order": "spins opposed in 1/3 of the Cr–Cr pairs at 3.70 Å and 1/4 at 7.49 Å", "energy_meV_per_magnetic_atom": 7.6}, {"order": "spins opposed in all of the Cr–Cr pairs at 3.70 Å and half at 7.49 Å", "energy_meV_per_magnetic_atom": 27}]}, "structure": {"cell": {"a": 6.406, "b": 11.095, "c": 7.492, "beta": 106.6}, "sites": [["K", "2a", 0, 0, 0], ["K", "4g", 0, 0.337, 0], ["Sc", "2d", 0, 0.5, 0.5], ["Cr", "4h", 0, 0.1668, 0.5], ["S", "4i", 0.2135, 0, 0.6832], ["S", "8j", 0.2354, 0.3261, 0.6843]], "relaxed_in": "r²SCAN", "starting_structure": "a calculated one from the Alexandria database"}, "ground_state": {"method": "r²SCAN", "program": "dft", "energy_above_hull_meV_per_atom": 19}, "notes_on_the_results": {"notes": ["By their coarse meshes of k-points, the list's energies can be several meV off.", "The magnetic order is undecided, since the lowest states are too close to rank with confidence. One of them has opposed spins and no net moment, and the values are for another.", "No state is clearly lower than this one, of those found from 14 collinear starts. The list's distances and energies, per Cr, are from rougher runs with fewer k-points, on the structure relaxed from parallel spins. With the full k-points, and relaxed only where that promised a gain, the best other state lies 0.2 meV per Cr lower. That is so slight that parallel spins are shown by convention. The gap depends on the order: in r²SCAN and on the same k-points, another state, with opposed spins and no net moment, has a gap that is 0.09 eV wider. The list leaves out further states, from +7.8 up.", "Without a U, the gap in r²SCAN of a compound with moments on an open d shell can be several times too narrow."]}}